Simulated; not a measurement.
{"formula": "C16H20O3S", "space_group": "Cc", "property": "orbital make-up of the electronic states", "method": {"name": "r²SCAN+rVV10, with Löwdin's projections of the states", "program": "our DFT code", "known_error": "In our tests on 61 crystals, our DFT code and VASP agreed within 0.05 eV on a centre and 1 point on a share nine times in ten, but another choice of orbitals often changes a share by 10 to 60% of itself, and typically moves a centre by 0.1 eV, or by 0.3 for an early metal's d and 0.7 for a metal's p."}, "notes": ["Our DFT code projects the states on free atoms' orbitals, made orthogonal by Löwdin's method, and our own script averages over energy, so counts and shares are approximate.", "A shell's centre is the mean energy of the middle 80% of its filled states, over all its element's atoms, and its marks are the means around their 10% and 90% points. Its count includes its share of the bonds, so a formally empty shell has one too.", "What a shell has below the lowest energy that is counted, as in the 2s bands of N, O and F, is left out, so its count can be short.", "Energies are from the valence-band top, and states are counted down to −12 eV. A shell may have gaps between its marks, so its centre is a mean and needn't be a level. Weight in a distant band can pull a mark far out, and the centre too.", "The shares of the highest filled and the lowest empty state are means over any states that are degenerate with them. Those within 0.3 eV can differ, since a flatter band nearby can outweigh that state.", "The rest of the states lies in shells that aren't named, such as most elements' outer s, or in no orbital, as between the atoms.", "The remaining notes are on the crystal's structure and ground state.", "In a crystal of molecules, the gap in r²SCAN+rVV10 was typically 35 to 45% narrower than by G₀W₀ in our tests."], "values": {"filled_shells": {"C 2p": {"electrons_per_atom": 2.9, "centre_eV": -4.79, "lower_mark_eV": -9.1, "upper_mark_eV": -1.6}, "H 1s": {"electrons_per_atom": 0.7, "centre_eV": -5.34, "lower_mark_eV": -9.9, "upper_mark_eV": -2.5}, "O 2p": {"electrons_per_atom": 4.7, "centre_eV": -4.1, "lower_mark_eV": -8.0, "upper_mark_eV": -2.0}, "S 3p": {"electrons_per_atom": 1.6, "centre_eV": -7.15, "lower_mark_eV": -9.8, "upper_mark_eV": -4.4}}, "shares_within_0.3_eV_of_the_valence_band_top_percent": {"C 2p": 82, "O 2p": 16, "the rest": 1}, "shares_within_0.3_eV_of_the_conduction_band_bottom_percent": {"C 2p": 90, "O 2p": 3, "S 3p": 1, "the rest": 5}, "shares_of_the_highest_filled_state_percent": {"C 2p": 86, "O 2p": 12, "the rest": 1}, "shares_of_the_lowest_empty_state_percent": {"C 2p": 90, "O 2p": 3, "S 3p": 1, "the rest": 5}}, "structure": {"cell": {"a": 5.503, "b": 15.476, "c": 17.063, "beta": 96.19}, "sites": [["C", "4a", 0, -0.0008, 0], ["C", "4a", 0.0396, 0.058, 0.1331], ["C", "4a", 0.0835, 0.1211, 0.2639], ["C", "4a", 0.1095, 0.2706, 0.9674], ["C", "4a", 0.1236, 0.0044, 0.0741], ["C", "4a", 0.1509, 0.3367, 0.1043], ["C", "4a", 0.1683, 0.0665, 0.2088], ["C", "4a", 0.1743, 0.3983, 0.2415], ["C", "4a", 0.1939, 0.4, 0.5382], ["C", "4a", 0.2351, 0.3401, 0.673], ["C", "4a", 0.2472, 0.2704, 0.0495], ["C", "4a", 0.2843, 0.4518, 0.4826], ["C", "4a", 0.2873, 0.336, 0.1868], ["C", "4a", 0.2939, 0.3918, 0.3261], ["C", "4a", 0.3188, 0.394, 0.6144], ["C", "4a", 0.3633, 0.3322, 0.7458], ["H", "4a", -0.021, 0.3836, 0.2402], ["H", "4a", 0.0648, 0.042, 0.4552], ["H", "4a", 0.0266, 0.364, 0.5233], ["H", "4a", 0.0668, 0.3046, 0.6589], ["H", "4a", 0.1338, 0.332, 0.9379], ["H", "4a", 0.1612, 0.4014, 0.0785], ["H", "4a", 0.174, 0.219, 0.9312], ["H", "4a", 0.1909, 0.4646, 0.2204], ["H", "4a", 0.2343, 0.2063, 0.0761], ["H", "4a", 0.2902, 0.0324, 0.5883], ["H", "4a", 0.2832, 0.2706, 0.2113], ["H", "4a", 0.2901, 0.3258, 0.3488], ["H", "4a", 0.3379, 0.0317, 0.2231], ["H", "4a", 0.3003, 0.2912, 0.791], ["H", "4a", 0.3551, 0.1011, 0.3426], ["H", "4a", 0.4419, 0.2829, 0.0456], ["H", "4a", 0.4802, 0.3527, 0.1841], ["H", "4a", 0.4135, 0.2388, 0.4703], ["H", "4a", 0.4821, 0.4155, 0.3333], ["H", "4a", 0.4567, 0.1766, 0.6085], ["O", "4a", 0.1293, 0.456, 0.859], ["O", "4a", 0.2023, 0.1344, 0.336], ["O", "4a", 0.3869, 0.0843, 0.8902], ["S", "4a", 0.1244, 0.4553, 0.3879]], "relaxed_in": "r²SCAN+rVV10", "starting_structure": "a measured one from the Crystallography Open Database"}, "ground_state": {"method": "r²SCAN+rVV10", "program": "our DFT code", "energy_above_hull_meV_per_atom": 134, "magnetic_order": "none"}, "notes_on_the_results": {"notes": ["The remaining notes are on the crystal's structure and ground state.", "Its volume ends 5% smaller than in the measured structure from which it began. The calculation leaves out thermal and zero-point expansion."]}, "run_times": {"this_property": ["Our DFT code, r²SCAN+rVV10 single point with density of states (80 atoms, 75 k-points, 484-point k-mesh for the density of states): 11 min on 16 vCPUs (Intel Xeon)."]}}